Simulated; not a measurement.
{"formula": "ZnAl4As4Se", "space_group": "R3m", "property": "electronic permittivity and Born charges", "method": {"name": "HSE06 perturbation theory, with the ions held, on the structure from r²SCAN", "program": "dft", "known_error": "In our tests of HSE06 on 19 crystals without moments, the electronic permittivity was typically 2% from the measured one, and at worst 35% too low."}, "notes": ["Those differ slightly, which adds to the error of any difference between the runs, and can by itself fail a check.", "The indices and the reflectance, at normal incidence, hold well below the gap and above the vibrations, and the polarisability is by Clausius and Mossotti's relation. A single permittivity is a mean over directions, and the single index and the reflectance follow from the mean electronic permittivity. The principal indices are listed lowest first, and the birefringence is their spread.", "Tensors have x along a and y in the plane of a and b, and a Born tensor is that of the atom at its site's listed position, with a row for each direction of the field. An element's sites are numbered in the structure's order.", "The structure's stability wasn't tested in HSE06.", "The remaining notes are on the crystal's structure and ground state.", "The gap in r²SCAN is typically 20 to 30% too narrow, by our tests."], "caution": "Some of these results are doubtful; see the notes after them.", "values": {"electronic_permittivity": 7.75, "refractive_index": 2.78, "principal_refractive_indices": [2.782, 2.782, 2.79], "birefringence": 0.009, "reflectance_below_the_gap": 0.222, "electronic_polarisability_Å3_per_formula_unit": 37.8, "electronic_permittivity_tensor": [[7.74, 0, 0], [0, 7.74, 0], [0, 0, 7.78]], "born_charges_e": [{"site": "Zn", "mean": 2.03, "tensor": [[1.97, 0, 0], [0, 1.97, 0], [0, 0, 2.16]]}, {"site": "Al1", "mean": 2.14, "tensor": [[2.16, 0, 0], [0, 2.16, 0], [0, 0, 2.1]]}, {"site": "Al2", "mean": 2.11, "tensor": [[2.15, 0, 0], [0, 2.15, 0], [0, 0, 2.02]]}, {"site": "Al3", "mean": 2.36, "tensor": [[2.26, 0, 0], [0, 2.26, 0], [0, 0, 2.55]]}, {"site": "Al4", "mean": 2.13, "tensor": [[2.15, 0, 0], [0, 2.15, 0], [0, 0, 2.09]]}, {"site": "As1", "mean": -2.07, "tensor": [[-2.17, 0, 0], [0, -2.17, 0], [0, 0, -1.85]]}, {"site": "As2", "mean": -2.15, "tensor": [[-2.19, 0, 0], [0, -2.19, 0], [0, 0, -2.07]]}, {"site": "As3", "mean": -2.13, "tensor": [[-2.15, 0, 0], [0, -2.15, 0], [0, 0, -2.08]]}, {"site": "As4", "mean": -2.13, "tensor": [[-2.15, 0, 0], [0, -2.15, 0], [0, 0, -2.1]]}, {"site": "Se", "mean": -2.3, "tensor": [[-2.03, 0, 0], [0, -2.03, 0], [0, 0, -2.82]]}]}, "structure": {"cell": {"a": 4.014, "c": 49.143}, "sites": [["Zn", "3a", 0, 0, 0], ["Al", "3a", 0, 0, 0.1986], ["Al", "3a", 0, 0, 0.3984], ["Al", "3a", 0, 0, 0.5984], ["Al", "3a", 0, 0, 0.7985], ["As", "3a", 0, 0, 0.0488], ["As", "3a", 0, 0, 0.2489], ["As", "3a", 0, 0, 0.4488], ["As", "3a", 0, 0, 0.8488], ["Se", "3a", 0, 0, 0.6476]], "relaxed_in": "r²SCAN", "starting_structure": "a calculated one, made by putting other elements into a structure from the Materials Project or the Crystallography Open Database and relaxing it with the learned potential PET-OMat"}, "ground_state": {"method": "r²SCAN", "program": "dft", "energy_above_hull_meV_per_atom": 4, "magnetic_order": "none"}, "notes_on_the_results": {"notes": ["The field's k-mesh was a little too coarse. So HSE06's response is corrected by two thirds of the change that r²SCAN shows from that mesh to a converged one, since HSE06's electronic permittivity changed by about that share in our tests. Uncorrected, the mean electronic permittivity is 7.73."]}, "run_times": {"this_property": ["HSE06 single point (10 atoms, 25 k-points): 10 s on 16 vCPUs (AMD EPYC).", "HSE06 DFPT permittivity and Born charges with their ground state (10 atoms, 25 k-points): 5.1 min on 16 vCPUs (AMD EPYC).", "HSE06 DFPT permittivity and Born charges with their ground state (10 atoms, 100 k-points): 27 min on 32 vCPUs (AMD EPYC).", "r²SCAN DFPT permittivity and Born charges with their ground state (10 atoms, 25 k-points): 66 s on 4 vCPUs (AMD EPYC).", "r²SCAN DFPT permittivity and Born charges with their ground state (10 atoms, 100 k-points): 86 s on 16 vCPUs (AMD EPYC).", "r²SCAN DFPT permittivity and Born charges with their ground state (10 atoms, 100 k-points, 100-point k-mesh for the density and further k-points of its own for the field's response): 44 s on 16 vCPUs (AMD EPYC).", "Together these used 16 vCPU-hours."]}}